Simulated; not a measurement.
{"formula": "ZrZn5", "space_group": "P6/mmm", "property": "optical response and colour of a metal", "method": {"name": "r²SCAN", "program": "dft", "known_error": "In our tests on 21 metals, its reflectance near 633 nm missed the measured one by 4 percentage points in the median, but by 19 to 28 in copper, TiN and AuAl₂, and in an earlier test by 38 in VN."}, "notes": ["The spectrum is that of independent particles, without local fields or spin–orbit coupling. The free electrons' damping isn't calculated, but taken as 0.1 eV. The transitions between bands are smeared by 0.1 eV, and their lifetimes, which would smooth peaks and dips, are left out.", "A reflectance is a flat surface's at normal incidence, and the colour is that of its mirror reflection in daylight. They and ε are means over polarisations. The film is free-standing and has that mean ε, and the sunlight is AM1.5G. The sphere is far smaller than the wavelength, and a value for a range is a mean over photon energy. The dip is the lowest clear local minimum from 390 to 750 nm, and its place is only rough.", "The lowest plasmon is taken as the first energy at which ε₁ rises through zero with an ε₂ under 2, or under 5 if that zero is sharp. The strongest peak of energy loss can lie far higher. Over 8 eV ε₁ often grazes zero, so the plasmon can be many eV wide, and another zero could have counted. Its energy hasn't been tested against measurement."], "values": {"unscreened_plasma_energy_of_free_electrons_eV": 3.44, "least_unscreened_plasma_energy_over_polarisations_eV": 3.39, "polarisation_of_plasmon_and_onset": "none, as they are those of the mean ε", "lowest_plasmon_eV": 13.47, "interband_onset_eV": null, "reflectance_percent": {"450 nm": 43, "550 nm": 52, "633 nm": 54, "650 nm": 53}, "permittivity_at_633_nm": {"ε1": 5.4, "ε2": 24}, "dip_in_reflectance": {"wavelength_nm": 430, "reflectance_percent": 42}, "interband_ε2": {"0.5 eV": 49, "0.75 eV": 36, "1 eV": 30, "1.25 eV": 26, "1.5 eV": 23, "2 eV": 23, "3 eV": 15, "5 eV": 13}, "colour_CIELAB": {"L*": 78, "a*": -3, "b*": 8, "C*": 9}, "sunlight_absorbed_by_an_opaque_piece_percent": 46, "daylight_through_a_10_nm_film_percent": 21, "width_of_hyperbolic_range_eV": 0.0, "absorption_of_a_small_sphere_in_water_um2_per_um3": {"400 to 700 nm": 12, "700 to 1350 nm": 5.0}, "mean_interband_ε2_from_800_to_2500_nm": 31}, "structure": {"cell": {"a": 5.121, "c": 4.059}, "sites": [["Zr", "1a", 0, 0, 0], ["Zn", "2c", "1/3", "2/3", 0], ["Zn", "3g", 0.5, 0, 0.5]], "relaxed_in": "r²SCAN", "starting_structure": "a calculated one from the Alexandria database"}, "ground_state": {"method": "r²SCAN", "program": "dft", "energy_above_hull_meV_per_atom": 60, "magnetic_order": "none"}, "notes_on_the_results": {"notes": ["The free electrons' plasma energy is 3.44 eV (3.5 across c and 3.4 along c). The mean ε₁ first rises through zero at 0.82 eV, but with an ε₂ of 37 that is too damped to count as a plasmon. The lowest zero that is sharp, or has little loss, is the plasmon at 13.47 eV.", "Up to 8 eV, the mean ε₂ of the transitions between bands has a local peak of 23 at 4.4 eV. It is already over 1 at 0.3 eV, the lowest energy that is looked at, so no onset is given. A clear window, in which it stays under 1 just above the plasmon, is looked for only where the plasmon lies under 5 eV.", "At 633 nm, by axis, ε is 8.4 + 22i across c and −0.57 + 26i along c. Depending on the polarisation, it reflects 51% across c and 58% along c, a contrast of 7 points.", "Between 0.5 and 5 eV, a small sphere of it in water absorbs with its most prominent peak at 2.64 eV, where its cross-section for each volume is 17 μm² per μm³ and ε is 0.12 + 12i for the polarisation that absorbs most. By 5 eV that cross-section has risen further, to 29. The sphere's plasmon needs ε₁ near −3.5 and a small ε₂.", "From 1.94 eV to 2.63 eV, ε₁ is negative for one polarisation and positive for another, and that is the widest of several such stretches. But to count as hyperbolic it has to be larger in size than ε₂ in both, and no such range is 0.05 eV wide. Within that stretch it comes nearest at 2.41 eV, where ε is 3.2 + 21i across c and −2.6 + 17i along c."]}, "run_times": {"this_property": ["r²SCAN single point with independent-particle optics (6 atoms, 891 k-points, 71 bands, k·p interpolation between the k-points): 60 s on 4 vCPUs (Intel Xeon)."]}}